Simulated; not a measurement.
{"formula": "Li4GeO4", "space_group": "Cmcm", "property": "refractive index and optical absorption", "method": {"name": "r²SCAN by independent particles, moved to HSE06's gap, without excitons, local fields, phonons or spin–orbit coupling", "program": "dft", "known_error": "In our tests on 54 crystals with direct gaps over 1.2 eV, it missed the refractive index measured below the gap by 3% on average, while Abbe numbers were about a quarter too high, and absorption near the edge was often only half the measured."}, "notes": ["The onsets share the error of HSE06's gap. In our tests on 19 crystals other than halides to which it gave over 6 eV, HSE06 missed the measured gap, mostly an edge of absorption, by 0.65 eV on average, and was usually too narrow.", "The remaining notes are on the crystal's structure and ground state.", "The gap in r²SCAN is typically 20 to 30% too narrow, by our tests."], "caution": "The crystal's structure or ground state is in some doubt; see the notes after the results.", "structure": {"cell": {"a": 7.754, "b": 7.307, "c": 6.038}, "sites": [["Li", "8e", 0.1612, 0, 0], ["Li", "8g", 0.1474, 0.2721, 0.25], ["Ge", "4c", 0, 0.6601, 0.25], ["O", "8f", 0, 0.2042, 0.5067], ["O", "8g", 0.1951, 0.5366, 0.25]], "relaxed_in": "r²SCAN", "starting_structure": "a measured one from the Crystallography Open Database"}, "values": {"refractive_index_at_long_wavelengths": 1.65, "electronic_permittivity": 2.74, "refractive_index_at_589_nm": 1.67, "refractive_index_at_589_nm_by_polarisation": {"along a": 1.69, "along b": 1.65, "along c": 1.67}, "birefringence_at_long_wavelengths": 0.038, "birefringence_at_589_nm": 0.04, "abbe_number": 56, "onset_of_direct_absorption_at_1_per_μm_eV": 6.24, "onset_above_band_gap_eV": 0.05, "onset_of_direct_absorption_at_10_per_μm_eV": 6.75, "direct_absorption_at_589_nm_per_μm": 0, "efficiency_of_an_ideal_solar_cell_0.5_μm_thick_by_direct_absorption_percent": 0.0}, "ground_state": {"method": "r²SCAN", "program": "dft", "energy_above_hull_meV_per_atom": 0, "magnetic_order": "none"}, "notes_on_the_results": {"notes": ["Every transition is moved up by 1.15 eV, which makes the least direct gap 6.19 eV, as in HSE06. That is also its band gap.", "The transition across r²SCAN's least direct gap, at Γ, is allowed: its Kane energy 2|p|²/m is 1.80 eV, as a mean over polarisations (0.00 along a, 0.00 along b and 5.4 along c). That is summed over the 2 transitions within about 0.03 eV of the lowest.", "Some polarisation reaches 1 per μm at 6.19 eV, and at 6.54 eV all of them do, a spread of 0.35 eV. By axis, it is first reached at 6.54 eV along a, 6.43 eV along b and 6.19 eV along c.", "Up to 13 eV, the mean ε₂, smoothed, has peaks of 2.7 at 9.0 eV and 3.3 at 11.1 eV.", "The remaining notes are on the crystal's structure and ground state.", "Learned potentials relaxed some other structures of this formula and put them higher, and DFT didn't calculate them, so one may still be lower."]}, "run_times": {"this_property": ["HSE06 single point (18 atoms, 32 k-points): 12 s on 16 vCPUs (AMD EPYC).", "r²SCAN single point with independent-particle optics, 2 runs (18 atoms, 96 k-points): 10 s (1 k-point for the optics, 30 empty bands) and 2.3 min (43 empty bands) on 4 vCPUs (AMD EPYC).", "Together these used 13 vCPU-minutes."]}}